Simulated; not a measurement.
{"formula": "BaWO4", "space_group": "I4_1/a", "property": "the elastic constants, and the bulk, shear and Young's moduli", "method": {"name": "small strains, starting from the crystal as relaxed in r²SCAN+rVV10", "program": "our DFT code", "run_in": "r²SCAN+rVV10", "as_run": ["Our DFT code strained the relaxed crystal, in r²SCAN+rVV10."], "in_general": "The cell is strained slightly along each independent direction, its atoms are relaxed, and the elastic constants are read from the stresses, in the ground state's own method and magnetic order. The moduli are Hill's means for a dense polycrystal at 0 K. They say how a perfect crystal gives at first, and nothing of when it yields or breaks. Our DFT code, VASP or ABINIT gives the forces and stresses, and our own scripts fit the constants to them. Outside our DFT code they also relax the atoms, and they correct VASP's stress for its cutoff."}, "notes": ["Our DFT code strained the relaxed crystal, in r²SCAN+rVV10."], "structure": {"origin_choice": 2, "cell": {"a": 5.613, "c": 12.58}, "sites": [["Ba", "4a", 0, 0.25, 0.125], ["W", "4b", 0, 0.25, 0.625], ["O", "16f", 0.1277, 0.0197, 0.7043]], "relaxed_in": "r²SCAN+rVV10", "starting_structure": "a calculated one from the Materials Project"}, "values": {"bulk_modulus_in_GPa": 68, "shear_modulus_in_GPa": 27, "Young's_modulus_in_GPa": 72}, "notes_on_the_results": {"notes": ["Elastic constants in GPa (atoms relaxed under strains of about 1%, x along a and y in the plane of a and b): C₁₁ = 104, C₁₂ = 63.8, C₁₃ = 47.6, C₃₃ = 88.7, C₄₄ = 29.8, C₆₆ = 39.5, C₁₆ = −12.4.", "A polycrystal, by Hill's mean: bulk modulus 67.6 GPa, shear modulus 27.1 GPa, Young's modulus 71.7 GPa, Poisson's ratio 0.32."]}, "run_times": {"this_calculation": ["Our DFT code, r²SCAN+rVV10 relaxation in a fixed cell for the elastic constants, 5 runs (12 atoms, 5×5×5 k-mesh): from 15 s (3 steps) to 41 s (6 steps) on 16 vCPUs (AMD EPYC), summing to 2.5 min."]}}